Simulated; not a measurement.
{"formula": "Mg3As2", "space_group": "P-3m1", "property": "refractive index and optical absorption", "method": {"name": "r²SCAN by independent particles, moved to HSE06's gap, without excitons, local fields, phonons or spin–orbit coupling", "program": "dft", "known_error": "In our tests on 54 crystals with direct gaps over 1.2 eV, it missed the refractive index measured below the gap by 3% on average, while Abbe numbers were about a quarter too high, and absorption near the edge was often only half the measured."}, "notes": ["The onsets share the error of HSE06's gap. In our tests on 150 semiconductors to which it gave 1 to 4 eV, HSE06 missed the measured gap by 0.3 eV on average, and was up to about 1 eV too narrow in ionic ones.", "The remaining notes are on the crystal's structure and ground state.", "A real form can lie above another if it is made at high pressure or temperature. DFT can also misrank two forms, as r²SCAN puts rutile above anatase, and hcp Co above bcc.", "The gap in r²SCAN is typically 20 to 30% too narrow, by our tests."], "caution": "Some of these results are doubtful; see the notes after them.", "structure": {"cell": {"a": 4.261, "c": 6.734}, "sites": [["Mg", "1a", 0, 0, 0], ["Mg", "2d", "1/3", "2/3", 0.3579], ["As", "2d", "1/3", "2/3", 0.7669]], "relaxed_in": "r²SCAN", "starting_structure": "a calculated one from the Materials Project"}, "values": {"refractive_index_at_long_wavelengths": 3.02, "electronic_permittivity": 9.1, "refractive_index_at_589_nm": 3.47, "refractive_index_at_589_nm_by_polarisation": {"across c": 3.39, "along c": 3.63}, "birefringence_at_long_wavelengths": 0.131, "birefringence_at_589_nm": 0.235, "abbe_number": null, "onset_of_direct_absorption_at_1_per_μm_eV": 2.12, "onset_above_band_gap_eV": 0.58, "onset_of_direct_absorption_at_10_per_μm_eV": 2.81, "direct_absorption_at_589_nm_per_μm": 0.99, "efficiency_of_an_ideal_solar_cell_0.5_μm_thick_by_direct_absorption_percent": 17.1}, "ground_state": {"method": "r²SCAN", "program": "dft", "energy_above_hull_meV_per_atom": 31, "magnetic_order": "none"}, "notes_on_the_results": {"notes": ["Every transition is moved up by 0.04 eV, which makes the least direct gap 1.73 eV, as in HSE06. The band gap in HSE06 is 1.54 eV, and without phonons nothing is absorbed between the two.", "The transition across r²SCAN's least direct gap, at Γ, is allowed: its Kane energy 2|p|²/m is 4.76 eV, as a mean over polarisations (0.00 across c and 14 along c).", "Direct absorption that is under 1 per μm, but can still matter in a thick piece, begins at the least direct gap of 1.73 eV.", "Some polarisation reaches 1 per μm at 1.78 eV, and at 2.27 eV all of them do, a spread of 0.49 eV. By axis, it is first reached at 2.27 eV across c and 1.78 eV along c.", "Up to 9 eV, the mean ε₂, smoothed by 0.1 eV, has a peak of 23 at 4.1 eV.", "Light of 589 nm lies above the direct gap, so the index there is the real part of a complex one, which we haven't tested and which can change fast with the wavelength. The mean index rises by 0.4219 from 656 to 486 nm, for an Abbe number of 5.9, which doesn't count, since the crystal absorbs at or near those wavelengths.", "Sunlight (AM1.5G) offers 27.7 mA/cm² above the band gap of 1.54 eV, of which a film 500 nm thick on a mirror, with no reflection at its front, absorbs 15.2 by direct transitions. With only the radiative loss of a perfect absorber with that gap, a film's efficiency would be 17.1%.", "The remaining notes are on the crystal's structure and ground state.", "The crystal lies 31 meV per atom above another structure of this formula, a measured one (COD 1011347) in space group Ia-3."]}, "run_times": {"this_property": ["HSE06 single point with band energies (5 atoms, 196 k-points, bands at 4 k-points): 17 s on 16 vCPUs (Intel Xeon).", "r²SCAN single point with independent-particle optics (5 atoms, 240 k-points, 51 bands, k·p interpolation between the k-points): 31 s on 4 vCPUs (AMD EPYC).", "r²SCAN single point with independent-particle optics (5 atoms, 240 k-points, 1 k-point for the optics, 9 empty bands): 6 s on 4 vCPUs (AMD EPYC).", "Together these used 7.0 vCPU-minutes."]}}